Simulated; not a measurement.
{"formula": "Pb2MgCl6", "space_group": "P4_2/mnm", "property": "spin–orbit splittings at the band edges", "method": {"name": "r²SCAN with spin–orbit coupling", "program": "dft", "known_error": "In our tests on 11 semiconductors with no atom heavier than tellurium, r²SCAN's split-off energies were typically 5% under the measured ones (in Carrier and Wei, arXiv:cond-mat/0403409), while its gaps are usually too narrow, and its spin splittings have had only one test against measurement (Sakano et al., arXiv:1205.3005)."}, "notes": ["The bands, and so the gap, were made self-consistent with spin–orbit coupling, with no atom moved.", "The crystal has an inversion, which with time reversal keeps every level twofold, so no band's spins are split.", "Coordinates of k are in the reciprocal axes of the conventional cell.", "The remaining notes are on the crystal's structure and ground state.", "Without spin–orbit coupling, the gap in r²SCAN+rVV10 of a halide of Tl or Pb is typically about 10% too narrow.", "With spin–orbit coupling a gap in r²SCAN+rVV10 is usually too narrow, so it needn't be nearer the real one than the gap without."], "structure": {"cell": {"a": 6.446, "c": 12.471}, "sites": [["Pb", "4e", 0, 0, 0.3341], ["Mg", "2a", 0, 0, 0], ["Cl", "4f", 0.2777, 0.2777, 0], ["Cl", "8j", 0.3135, 0.3135, 0.3521]], "relaxed_in": "r²SCAN+rVV10", "starting_structure": "a calculated one from the Alexandria database"}, "values": {"r²SCAN_gap_without_the_coupling_eV": 4.07, "r²SCAN_gap_with_the_coupling_eV": 3.36, "valence_top_at": "near k = (0.17, 0, 0)", "conduction_bottom_at": "near k = (0.42, 0, 0)", "valence_spin_splitting_meV": 0, "valence_spin_splitting_coefficient_α_eV_Å": 0, "conduction_spin_splitting_meV": 0, "conduction_spin_splitting_coefficient_α_eV_Å": 0}, "ground_state": {"method": "r²SCAN+rVV10", "program": "dft", "energy_above_hull_meV_per_atom": 76, "magnetic_order": "none"}, "notes_on_the_results": {"notes": ["Without the coupling, neither edge is a threefold level that lies clear of the other bands, so no split-off energy is given."]}, "run_times": {"this_property": ["r²SCAN single point, 2 runs (18 atoms): 9 s (16 k-points) and 16 s (72 k-points) on 4 vCPUs (Intel Xeon).", "r²SCAN single point with band energies, 2 runs (18 atoms, 16 k-points): 15 s (bands at 31 k-points) and 16 s (bands at 28 k-points) on 16 vCPUs (Intel Xeon).", "r²SCAN single point with band energies (18 atoms, 16 k-points, bands at 7 k-points): 11 s on 4 vCPUs (Intel Xeon).", "r²SCAN+SOC single point with band energies (18 atoms, 16 k-points, with a search for the band edges over many further k-points): 17 s on 16 vCPUs (Intel Xeon).", "Together these used 15 vCPU-minutes."]}}